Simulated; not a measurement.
{"formula": "BiOF", "space_group": "P4/nmm", "property": "effective masses", "method": {"name": "r²SCAN without spin–orbit coupling or phonons, as the bare bands' conductivity masses, averaged over each edge's carriers at 300 K", "program": "The DFT code and BoltzTraP2 26.3.1", "known_error": "Without spin–orbit coupling, masses in compounds of Tl, Pb, Bi, Po or At can be far off, and in our tests on two lead chalcogenides were about four times the measured ones or more."}, "notes": ["A carrier's mass is the harmonic mean over directions.", "The distance to the next band is the least at one k-point, among the states within 0.1 eV of the edge.", "Spin–orbit coupling on its heavy atoms can change the masses markedly.", "Coordinates of k are in the reciprocal axes of the conventional cell.", "The remaining notes are on the crystal's structure and ground state.", "A crystal with this formula and space group has been made, but this one began from another, predicted structure, and needn't have the same arrangement of atoms.", "With spin–orbit coupling a gap in r²SCAN is usually too narrow, so it needn't be nearer the real one than the gap without."], "structure": {"origin_choice": 2, "cell": {"a": 3.979, "c": 5.764}, "sites": [["Bi", "2c", 0.25, 0.25, 0.2152], ["O", "2a", 0.75, 0.25, 0], ["F", "2b", 0.75, 0.25, 0.5]], "relaxed_in": "r²SCAN", "starting_structure": "a calculated one from the Open Quantum Materials Database"}, "values": {"electron_mass_mₑ": 0.47, "electron_masses_by_direction_mₑ": {"in the ab plane": 0.36, "along c": 1.1}, "electron_density_of_states_mass_mₑ": 0.51, "effective_density_of_conduction_states_at_300_K_per_cm3": 9.3e+18, "conduction_bottom_at": "Z", "distance_to_the_next_conduction_band_eV": 1.14, "hole_mass_mₑ": 2.7, "hole_masses_by_direction_mₑ": {"in the ab plane": 2.1, "along c": 5.5}, "hole_density_of_states_mass_mₑ": 8.2, "effective_density_of_valence_states_at_300_K_per_cm3": 5.9e+20, "valence_top_at": "near k = (0.43, 0, 0.5)", "distance_to_the_next_valence_band_eV": 0.0}, "ground_state": {"method": "r²SCAN", "program": "dft", "energy_above_hull_meV_per_atom": 23, "magnetic_order": "none"}, "notes_on_the_results": {"notes": ["The remaining notes are on the crystal's structure and ground state.", "The crystal lies 23 meV per atom above another structure of this formula, one built by analogy with a form of ScOF, in space group Pbcm.", "Without spin–orbit coupling, a wide gap in r²SCAN of an oxide of Bi is typically within about 10% of the measured edge of absorption."]}, "run_times": {"this_property": ["r²SCAN single point with band energies, 7 runs (6 atoms, 96 k-points): from 4 s (bands at 1 k-point) to 12 s (bands at 320 k-points) on 4 vCPUs (AMD EPYC), summing to 62 s.", "BoltzTraP2, band interpolation and Boltzmann transport (6 atoms, 3 bands, 777 irreducible k-points): 59 s on 4 vCPUs (AMD EPYC).", "Together these used 8.1 vCPU-minutes."]}}